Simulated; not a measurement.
{"formula": "GaCrF6", "space_group": "R-3", "property": "effective masses", "method": {"name": "r²SCAN+U without spin–orbit coupling or phonons, as the bare bands' conductivity masses, averaged over each edge's carriers at 300 K", "program": "The DFT code and BoltzTraP2 26.3.1"}, "notes": ["A carrier's mass is the harmonic mean over directions.", "The distance to the next band is the least at one k-point, among the states within 0.1 eV of the edge.", "A density-of-states mass is that of one band with both spins which would hold as many carriers.", "The moments are held in their order, which a real crystal may have lost at 300 K. Another order, even of nearly the same energy, can halve or double a heavy mass.", "These masses can depend strongly on the U, and with the same U two codes differed by a quarter in one of our tests. Real carriers in such a crystal may hop as small polarons, which are left out.", "Coordinates of k are in the reciprocal axes of the conventional cell.", "The remaining notes are on the crystal's structure and ground state.", "In our tests on five chlorides and bromides, the gap in r²SCAN with a U was up to 1.5 eV too narrow. We have tested no fluoride, whose gap may be several eV too narrow.", "r²SCAN+U can choose the wrong magnetic order, or give one to a crystal that really has none."], "caution": "Some of these results are doubtful; see the notes after them.", "structure": {"cell": {"a": 4.938, "c": 13.195}, "sites": [["Ga", "3a", 0, 0, 0], ["Cr", "3b", 0, 0, 0.5], ["F", "18f", 0.0023, 0.3776, 0.7494]], "relaxed_in": "r²SCAN+U (U = 1 eV on Cr)", "starting_structure": "a calculated one, made by putting other elements into a structure from the Materials Project or the Crystallography Open Database and relaxing it with the learned potential PET-OMat"}, "values": {"electron_mass_mₑ": 2.3, "electron_masses_by_direction_mₑ": {"in the ab plane": 2.8, "along c": 1.8}, "electron_density_of_states_mass_mₑ": 3.0, "effective_density_of_conduction_states_at_300_K_per_cm3": 1.3e+20, "conduction_bottom_at": "zone-boundary point k = (0, 0.5, 1)", "distance_to_the_next_conduction_band_of_its_spin_eV": 0.52, "distance_to_the_conduction_bottom_of_the_other_spin_eV": 0.94, "hole_mass_mₑ": 6.6, "hole_masses_by_direction_mₑ": {"in the ab plane": 7.5, "along c": 5.4}, "hole_density_of_states_mass_mₑ": 7.7, "effective_density_of_valence_states_at_300_K_per_cm3": 5.3e+20, "valence_top_at": "zone-boundary point k = (0, 0.5, 1)", "distance_to_the_next_valence_band_of_its_spin_eV": 0.06, "distance_to_the_valence_top_of_the_other_spin_eV": 2.14}, "ground_state": {"method": "r²SCAN+U", "program": "dft", "energy_above_hull_meV_per_atom": 1, "magnetic_order": "ferromagnetic"}, "notes_on_the_results": {"on_the_method": {"known_error": "We have no test on magnets or on bands as narrow as its holes', whose masses depend strongly on the functional and the U, and whose real carriers often hop as small polarons."}}, "run_times": {"this_property": ["r²SCAN+U single point with band energies, 4 runs (8 atoms, 8×8×8 k-mesh, spin-polarised): from 8 s (bands at 125 k-points) to 14 s (bands at 320 k-points) on 16 vCPUs (AMD EPYC), summing to 44 s.", "BoltzTraP2, band interpolation and Boltzmann transport (8 atoms, 5 bands, 375 irreducible k-points): 5 s on 4 vCPUs (AMD EPYC).", "Together these used 12 vCPU-minutes."]}}